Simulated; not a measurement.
{"formula": "Ru", "space_group": "P6_3/mmc", "property": "relaxed structure and ground state", "method": {"name": "rev-vdW-DF2", "program": "VASP 6.6.1", "in_general": "The crystal is relaxed with density functional theory in VASP, a plane-wave PAW code, using rev-vdW-DF2, a nonlocal van der Waals functional, with spin. DFT starts from a learned potential's guess (PET-MAD or PET-OMat) where that lies near the starting structure, and from the starting structure too where the guess goes far. A few collinear magnetic orders are tried wherever a moment survives, and the relaxation keeps the starting symmetry unless such an order lowers it. All this is at 0 K, for perfectly ordered crystals, without zero-point energy, spin–orbit coupling or a Hubbard U. VASP gives the energies, forces and stresses, and our own optimiser moves the atoms and the cell, with the stress corrected for the finite cutoff."}, "values": {"volume_Å3_per_atom": 13.58, "density_g_per_cm3": 12.36, "formation_energy_eV_per_atom": 0.0, "band_gap_eV": 0.0, "magnetic_order": "none"}, "structure": {"cell": {"a": 2.709, "c": 4.273}, "sites": [["Ru", "2c", "1/3", "2/3", 0.25]], "relaxed_in": "rev-vdW-DF2", "starting_structure": "a measured one from the Crystallography Open Database", "before_relaxation": {"space_group": "P6_3/mmc", "cell": {"a": 2.706, "c": 4.282}, "sites": [["Ru", "2c", "1/3", "2/3", 0.25]]}}, "measured": ["Measured at an unlisted temperature: a = 2.706 Å and c = 4.282 Å (Zapiski Vserossijskogo Mineralogicheskogo Obshchestva 127, 41, 1998; COD 9017842). The relaxed volume is the same."], "notes_on_the_results": {"notes": ["Relaxed Ru: space group P6_3/mmc, 2 atoms in the primitive cell, 13.58 Å³ per atom, 12.36 g/cm³", "Neighbours: Ru has 12 Ru (6 at 2.65 and 6 at 2.71 Å) [anticuboctahedron].", "Formation energy: 0.000 eV per atom, from hcp Ru (space group P6_3/mmc).", "Magnetism: no moments. No lower state came from starting with parallel or opposed spins.", "Band gap (rev-vdW-DF2): none, so it is a metal. The density of states at the Fermi level, averaged over about 0.1 eV, is 0.81 per eV per atom."]}, "run_times": {"this_calculation": ["VASP, rev-vdW-DF2 single point, 6 runs (light settings): from 11 s (2 atoms, 1,764 k-points) to 84 s (4 atoms, 882 k-points, spin-polarised) on 16 vCPUs, summing to 3.9 min.", "The learned potential PET-OMat, finite-difference Hessian to precondition DFT's relaxation, 2 runs (2 atoms): 9 to 10 s each on 4 vCPUs (AMD EPYC).", "VASP, rev-vdW-DF2 relaxation, 2 runs (2 atoms, 3 steps): 45 s (2,250 k-points) and 71 s (5,200 k-points) on 16 vCPUs.", "VASP, rev-vdW-DF2 single point with band energies (2 atoms, 2,025 k-points, bands at 300 k-points): 39 s on 16 vCPUs (AMD EPYC).", "Together these used 1.8 vCPU-hours."]}}